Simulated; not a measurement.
{"formula": "Fe2SnP", "space_group": "Pmmn", "property": "magnetic moments under pressure", "method": {"name": "r²SCAN, from cells of slightly less and more volume with the shape and atoms relaxed, at 0 K", "program": "dft", "known_error": "In our tests of r²SCAN on three strongly magnetic metals, the net moment's fall with pressure was within 12% of the measured one in two of them, but three times too small in YFe₂, and in 29 crystals whose d ln m/d ln V was 1 or more, another meta-GGA found no magnetic order in half, and typically differed by a factor of two in the rest."}, "notes": ["The values leave out spin–orbit coupling.", "The remaining notes are on the crystal's structure and ground state.", "r²SCAN puts the magnetic metals Cr, Fe and Co too low in energy beside many of their compounds, so one that has been made can seem unstable, most of all where that element is among its competing phases. r²SCAN puts grey tin, the reference for Sn, about 0.1 eV per atom too far below white tin, the metal (against the real difference in Mehl et al., arXiv:2010.07168). So a metal's formation energy can be about 0.1 eV too high for each Sn atom, as our fit to measured intermetallics also finds, with a wide scatter. That changes its energy above the hull only where elemental Sn is a competing phase.", "r²SCAN can give a metal moments that are too large, or that the real one lacks, and can choose the wrong order."], "values": {"log_moment_slope_with_log_volume": 2.04, "hydrostatic_bulk_modulus_GPa": 91.1}, "structure": {"origin_choice": 2, "cell": {"a": 3.362, "b": 5.613, "c": 6.331}, "sites": [["Fe", "4e", 0.25, 0.0081, 0.1849], ["Sn", "2a", 0.25, 0.25, 0.5634], ["P", "2b", 0.25, 0.75, 0.9183]], "relaxed_in": "r²SCAN", "starting_structure": "a guess, made by putting other elements into another crystal's structure, and relaxing or resizing it with learned potentials"}, "ground_state": {"method": "r²SCAN", "program": "dft", "energy_above_hull_meV_per_atom": 79, "magnetic_order": "antiferromagnetic"}, "notes_on_the_results": {"notes": ["With 2% less and more volume (steps of 0.02 in ln V), and the shape and atoms relaxed, in the same magnetic order, the pressure changes by +1.92 and −1.72 GPa, which is a bulk modulus of 91.1 GPa. Each 1% of volume changes a by 0.52%, b by 0.21% and c by 0.27%.", "The integral of the spin density's size, which is 1.20 μB per atom, changes by −4.12% when squeezed and by +4.03% when stretched, so d ln m/d ln V is 2.04."]}, "run_times": {"this_property": ["r²SCAN relaxation in a fixed cell, 6 runs (16 atoms, 378 k-points, spin-polarised): from 30 s to 64 s (both of those: 4 steps) on 16 vCPUs (Intel Xeon), summing to 4.5 min."]}}